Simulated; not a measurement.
{"formula": "RbAg2IBr6", "space_group": "P1", "property": "electric field gradients and quadrupole couplings", "method": {"name": "r²SCAN+rVV10", "program": "dft", "known_error": "In our tests on 74 crystals, 83 quadrupole couplings of various elements lay typically 10% from the measured ones, and within 25% four times in five, though small ones can be far off."}, "notes": ["The gradients are for atoms at rest. Vzz is the tensor's principal value of largest size. A coupling is the size of eQVzz/h, for the isotope's tabulated quadrupole moment Q (Stone, IAEA, INDC(NDS)-0833, 2021). A site's number counts its element's sites in the structure's order.", "Spin–orbit coupling is left out, which can move the gradients at and beside I. In our tests it moved some heavy elements' by next to nothing, and Bi's in Bi₂Se₃ by over half."], "caution": "The crystal's structure or ground state is in some doubt; see the notes after the results.", "values": {"sites": {"Rb": {"Vzz_1e21_V_per_m2": -3.2, "asymmetry": 0.67, "isotope": "87Rb", "quadrupole_coupling_size_MHz": 10.3, "highest_NQR_line_MHz": 5.54}, "Ag1": {"Vzz_1e21_V_per_m2": 9.66, "asymmetry": 0.74}, "Ag2": {"Vzz_1e21_V_per_m2": 5.54, "asymmetry": 0.74}, "I": {"Vzz_1e21_V_per_m2": -145, "asymmetry": 0.11, "isotope": "127I", "quadrupole_coupling_size_MHz": 2416, "highest_NQR_line_MHz": 723}, "Br1": {"Vzz_1e21_V_per_m2": 18.8, "asymmetry": 0.69, "Vzz_axis": "at 27° to its shortest bond (to Ag)", "isotope": "79Br", "quadrupole_coupling_size_MHz": 140, "highest_NQR_line_MHz": 75.5}, "Br2": {"Vzz_1e21_V_per_m2": 61.5, "asymmetry": 0.14, "Vzz_axis": "towards a neighbouring I", "isotope": "79Br", "quadrupole_coupling_size_MHz": 459, "highest_NQR_line_MHz": 230}, "Br3": {"Vzz_1e21_V_per_m2": 42.2, "asymmetry": 0.53, "Vzz_axis": "towards a neighbouring I", "isotope": "79Br", "quadrupole_coupling_size_MHz": 315, "highest_NQR_line_MHz": 165}, "Br4": {"Vzz_1e21_V_per_m2": 21.0, "asymmetry": 0.23, "Vzz_axis": "at 23° to its shortest bond (to Ag)", "isotope": "79Br", "quadrupole_coupling_size_MHz": 157, "highest_NQR_line_MHz": 79.1}, "Br5": {"Vzz_1e21_V_per_m2": 58.1, "asymmetry": 0.13, "Vzz_axis": "towards a neighbouring I", "isotope": "79Br", "quadrupole_coupling_size_MHz": 434, "highest_NQR_line_MHz": 217}, "Br6": {"Vzz_1e21_V_per_m2": 35.0, "asymmetry": 0.59, "Vzz_axis": "towards a neighbouring I", "isotope": "79Br", "quadrupole_coupling_size_MHz": 261, "highest_NQR_line_MHz": 138}}}, "structure": {"cell": {"a": 6.281, "b": 7.007, "c": 8.885, "alpha": 71.52, "beta": 64.77, "gamma": 78.1}, "sites": [["Rb", "1a", 0, 0, 0], ["Ag", "1a", 0.0953, 0.1195, 0.3939], ["Ag", "1a", 0.5586, 0.5518, 0.1992], ["I", "1a", 0.5175, 0.4199, 0.691], ["Br", "1a", 0.0054, 0.4588, 0.1675], ["Br", "1a", 0.3058, 0.7862, 0.6504], ["Br", "1a", 0.2859, 0.3408, 0.5093], ["Br", "1a", 0.4094, 0.9407, 0.1634], ["Br", "1a", 0.7186, 0.483, 0.8861], ["Br", "1a", 0.7438, 0.0366, 0.6962]], "relaxed_in": "r²SCAN+rVV10", "starting_structure": "a calculated one from the Alexandria database"}, "ground_state": {"method": "r²SCAN+rVV10", "program": "dft", "energy_above_hull_meV_per_atom": 76, "magnetic_order": "none"}, "notes_on_the_results": {"notes": ["By Löwdin's projections, Br2's p orbital along the axis of Vzz holds 1.41 electrons, and the two across it 1.95 each on average; Br3's p orbital along the axis of Vzz holds 1.55 electrons, and the two across it 1.92 each on average; Br5's p orbital along the axis of Vzz holds 1.43 electrons, and the two across it 1.94 each on average. These counts move charge from anions to cations, so they compare only between sites with like neighbours, and to about 0.03 electron. In our tests such counts followed large changes of a gradient, but not always those of about 10%.", "The remaining notes are on the crystal's structure and ground state.", "The crystal's relaxation moved far from the starting structure.", "Started from a learned potential's guess instead, DFT relaxes the crystal into another form, with space group P1 and 32.61 Å³ per atom, which is 4 meV per atom lower.", "At its size, the gap in r²SCAN+rVV10 is typically 20 to 40% too narrow, by our tests, and can be under half the real one."]}, "run_times": {"this_property": ["r²SCAN+rVV10 single point with electric field gradients (10 atoms, 120 k-points): 35 s on 16 vCPUs (Intel Xeon).", "r²SCAN+rVV10 single point (10 atoms, 120 k-points): 19 s on 16 vCPUs (Intel Xeon).", "Together these used 14 vCPU-minutes."]}}